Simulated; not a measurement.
{"formula": "LaCdSbO", "space_group": "P4/nmm", "property": "orbital make-up of the electronic states", "method": {"name": "r²SCAN, with Löwdin's projections of the states", "program": "our DFT code", "known_error": "In our tests on 61 crystals, our DFT code and VASP agreed within 0.05 eV on a centre and 1 point on a share nine times in ten, but another choice of orbitals often changes a share by 10 to 60% of itself, and typically moves a centre by 0.1 eV, or by 0.3 for an early metal's d and 0.7 for a metal's p."}, "notes": ["Our DFT code projects the states on free atoms' orbitals, made orthogonal by Löwdin's method, and our own script averages over energy, so counts and shares are approximate.", "A shell's centre is the mean energy of the middle 80% of its filled states, over all its element's atoms, and its marks are the means around their 10% and 90% points. Its count includes its share of the bonds, so a formally empty shell has one too.", "What a shell has below the lowest energy that is counted, as in the 2s bands of N, O and F, is left out, so its count can be short.", "In our tests against measurement (in arXiv:1505.05245 and arXiv:2007.11150), r²SCAN put the d states of Zn and Cd 1.6 to 3.2 eV too high.", "Energies are from the valence-band top, and states are counted down to −12 eV, or −17 for Cd 4d and Sb 5s. A shell may have gaps between its marks, so its centre is a mean and needn't be a level. Weight in a distant band can pull a mark far out, and the centre too.", "The shares of the highest filled and the lowest empty state are means over any states that are degenerate with them. Those within 0.3 eV can differ, since a flatter band nearby can outweigh that state.", "The rest of the states lies in shells that aren't named, such as most elements' outer s, or in no orbital, as between the atoms. Most metals' empty p shells aren't projected on, so their neighbours' counts and shares take in part of that weight.", "The d shell of La is wide enough to take in part of the neighbours' states, so its weight in the filled states can be too high.", "The f shell of La is empty in the free atom, so its count is mixed in from other states, and its weight in the filled states depends much on the projection.", "r²SCAN puts the empty f levels of La too low, so their share of the lowest empty states can be too high.", "These states are calculated without spin–orbit coupling, which would split Sb 5p.", "The remaining notes are on the crystal's structure and ground state.", "With spin–orbit coupling a gap in r²SCAN is usually too narrow, so it needn't be nearer the real one than the gap without."], "caution": "The crystal's structure or ground state is in some doubt; see the notes after the results.", "values": {"filled_shells": {"La 5d": {"electrons_per_atom": 1.3, "centre_eV": -4.25, "lower_mark_eV": -6.5, "upper_mark_eV": -1.7}, "La 4f": {"electrons_per_atom": 0.2, "centre_eV": -3.36, "lower_mark_eV": -4.7, "upper_mark_eV": -1.1}, "Cd 4d": {"electrons_per_atom": 10.0, "centre_eV": -9.48, "lower_mark_eV": -10.3, "upper_mark_eV": -8.9}, "Sb 5s": {"electrons_per_atom": 1.7, "centre_eV": -9.37, "lower_mark_eV": -10.7, "upper_mark_eV": -5.6}, "Sb 5p": {"electrons_per_atom": 4.3, "centre_eV": -2.43, "lower_mark_eV": -5.2, "upper_mark_eV": -0.8}, "O 2p": {"electrons_per_atom": 4.7, "centre_eV": -4.23, "lower_mark_eV": -4.9, "upper_mark_eV": -3.3}}, "shares_within_0.3_eV_of_the_valence_band_top_percent": {"Sb 5p": 81, "La 5d": 8, "O 2p": 3, "La 4f": 3, "Cd 4d": 2, "the rest": 3}, "shares_within_0.3_eV_of_the_conduction_band_bottom_percent": {"La 5d": 39, "Sb 5p": 10, "La 4f": 8, "O 2p": 3, "Sb 5s": 2, "Cd 4d": 1, "the rest": 37}, "shares_of_the_highest_filled_state_percent": {"Sb 5p": 82, "La 5d": 7, "O 2p": 5, "Cd 4d": 2, "La 4f": 1, "the rest": 2}, "shares_of_the_lowest_empty_state_percent": {"La 5d": 45, "Sb 5p": 10, "La 4f": 4, "O 2p": 3, "Sb 5s": 3, "Cd 4d": 1, "the rest": 35}}, "structure": {"origin_choice": 2, "cell": {"a": 4.348, "c": 9.797}, "sites": [["La", "2c", 0.25, 0.25, 0.3878], ["Cd", "2a", 0.75, 0.25, 0], ["Sb", "2c", 0.25, 0.25, 0.8032], ["O", "2b", 0.75, 0.25, 0.5]], "relaxed_in": "r²SCAN", "starting_structure": "a calculated one, made by putting other elements into a structure from the Materials Project or the Crystallography Open Database and relaxing it with the learned potential PET-OMat"}, "ground_state": {"method": "r²SCAN", "program": "our DFT code", "energy_above_hull_meV_per_atom": 0, "magnetic_order": "none"}, "notes_on_the_results": {"notes": ["The remaining notes are on the crystal's structure and ground state.", "Without spin–orbit coupling, a narrow gap in r²SCAN of a compound of Sb, Te, Hg or Tl can be too wide as well as too narrow."]}, "run_times": {"this_property": ["Our DFT code, r²SCAN single point with density of states (8 atoms, 108 k-points, 1,014-point k-mesh for the density of states): 10 s on 16 vCPUs (Intel Xeon)."]}}